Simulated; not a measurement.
{"material": "amorphous Al₂Sn₂O₇ on AlGaAs₂", "family": "amorphous insulators on silicon, germanium and other cubic channels", "design": {"channel": "AlGaAs2", "host": "Sn", "guest": "Al", "share": 0.5, "nitrogen": 0}, "what": "one cell of amorphous Al₂Sn₂O₇", "formula": "Al22Sn22O77", "method": "Quenched from the melt with the learned potential PET-MAD, which also gave the vibrations, and relaxed with its cell in r²SCAN (our DFT code). The gap with vibrations is from one snapshot, so its difference from the gap at rest is noisy. A gap is at Γ. It passes over one filled level for every 20 anions, and up to as many empty ones that are spread over fewer than ten atoms. The optical permittivity is from r²SCAN in VASP.", "check_against_measurements": {"summary": "This method failed its check, against internal photoemission from one group on 12 channels and photoemission from seven groups on silicon. Between channels, a change in the insulator's conduction edge over the channel's valence edge was 0.68 eV off (root mean square), where 0.5 was allowed and predicting no change gives 0.70. A change of insulator was 0.69 eV off for electrons, against 0.64, and 0.87 for holes, against 0.92. Without silica, both were about twice as far off as predicting no change. Against internal photoemission, the conduction edges of insulators other than silica lay 0.5 eV too low on silicon, on average, and 0.5 eV too high on germanium. Barriers for holes were 0.7 eV too high on average, and Al₂O₃'s and HfO₂'s on silicon 0.9 to 2.3 eV too high. Nine of the alloy channels weren't compared, SiGe among them. The channel's gap, which the barrier for electrons subtracts, is unchecked, as are the density, the permittivity and the bonds.", "properties": {}}, "caveats": ["By our own rule, a cell is partly crystallised if its cations' strongest Bragg peak is over half a perfect crystal's. Glassy ones have 0.15 to 0.4 of it, and some lie between.", "The hybrid's gaps of these glasses can miss those of real films by about 2 eV either way. Silica's is 9.9 eV against a measured 8.9 (Afanas'ev and Stesmans, 2000)."], "quench_ps": 14.4, "partly_crystallised": false, "density_g_cm3": 5.011, "optical_permittivity_zz": 3.473, "gap_ev": {"r2scan": 2.261, "hse06": 3.337, "dielectric_dependent_pbe0": 4.447, "dielectric_dependent_pbe0_with_vibrations": 4.278}, "cations": {"Al": {"anions_around": 4.727, "median_bond_angstrom": 1.83}, "Sn": {"anions_around": 5.545, "median_bond_angstrom": 2.065}}, "largest_force_left_ev_angstrom": 0.043, "structure_from_learned_potential": {"lattice_angstrom": [[11.396, 0.0, 0.0], [0.0, 11.396, 0.0], [0.0, 0.0, 11.396]], "sites_fractional": [["Al", 0.3189, 0.2413, 0.8254], ["Sn", 0.8754, 0.7718, 0.7345], ["O", 0.5819, 0.9114, 0.0171], ["Al", 0.4067, 0.6531, 0.0628], ["O", 0.9562, 0.1652, 0.7687], ["O", 0.7625, 0.7862, 0.8751], ["O", 0.5104, 0.814, 0.4779], ["Sn", 0.6114, 0.3259, 0.7795], ["Sn", 0.2191, 0.5095, 0.4934], ["O", 0.1502, 0.3471, 0.4733], ["Sn", 0.4025, 0.9786, 0.0055], ["O", 0.8789, 0.2667, 0.0797], ["Al", 0.9738, 0.0168, 0.8055], ["O", 0.5806, 0.6109, 0.5578], ["O", 0.8205, 0.5959, 0.7029], ["O", 0.9852, 0.9357, 0.4434], ["Al", 0.4879, 0.4799, 0.5759], ["O", 0.5317, 0.4943, 0.369], ["O", 0.3466, 0.3825, 0.8827], ["Sn", 0.8973, 0.8178, 0.006], ["O", 0.3436, 0.1461, 0.9625], ["O", 0.232, 0.6478, 0.0815], ["O", 0.9356, 0.5902, 0.8881], ["O", 0.3459, 0.8472, 0.6882], ["O", 0.7818, 0.1226, 0.2145], ["Sn", 0.6141, 0.8825, 0.8467], ["O", 0.0564, 0.5926, 0.4575], ["O", 0.1952, 0.7339, 0.8612], ["Al", 0.6921, 0.4426, 0.3389], ["O", 0.771, 0.7807, 0.5799], ["O", 0.5653, 0.3464, 0.9516], ["Al", 0.2469, 0.6466, 0.2366], ["Al", 0.1086, 0.1236, 0.2688], ["O", 0.5683, 0.6465, 0.0159], ["O", 0.3089, 0.0724, 0.5929], ["Al", 0.7925, 0.514, 0.8495], ["O", 0.3574, 0.6339, 0.4923], ["O", 0.0045, 0.3744, 0.7101], ["Sn", 0.6614, 0.018, 0.1358], ["Sn", 0.6829, 0.2226, 0.5252], ["O", 0.4112, 0.496, 0.1131], ["O", 0.8604, 0.951, 0.7006], ["O", 0.7473, 0.9109, 0.2793], ["Al", 0.2083, 0.7971, 0.0026], ["O", 0.7618, 0.0521, 0.4852], ["Al", 0.7801, 0.7634, 0.2693], ["O", 0.8163, 0.5029, 0.2453], ["Sn", 0.2915, 0.2361, 0.5117], ["O", 0.5509, 0.7383, 0.7739], ["O", 0.1636, 0.2209, 0.868], ["O", 0.9663, 0.3988, 0.3595], ["O", 0.8589, 0.2842, 0.5538], ["O", 0.596, 0.3748, 0.6098], ["Sn", 0.8698, 0.0371, 0.343], ["O", 0.818, 0.9672, 0.0478], ["Al", 0.3765, 0.1529, 0.217], ["O", 0.899, 0.709, 0.3512], ["O", 0.0299, 0.7082, 0.6769], ["O", 0.9957, 0.0279, 0.2036], ["Al", 0.9117, 0.5467, 0.3757], ["Al", 0.734, 0.6226, 0.574], ["Al", 0.9025, 0.0972, 0.0913], ["Sn", 0.0429, 0.539, 0.7535], ["O", 0.4087, 0.2833, 0.1389], ["Sn", 0.9759, 0.3697, 0.1862], ["Al", 0.0949, 0.2425, 0.727], ["O", 0.3672, 0.4027, 0.5155], ["O", 0.6822, 0.296, 0.3728], ["O", 0.1647, 0.7583, 0.2929], ["O", 0.9767, 0.8644, 0.8577], ["O", 0.262, 0.5076, 0.3123], ["O", 0.3724, 0.2458, 0.3463], ["O", 0.1677, 0.8415, 0.5364], ["O", 0.6508, 0.6768, 0.2757], ["O", 0.1062, 0.9806, 0.7165], ["O", 0.0415, 0.5136, 0.1312], ["O", 0.3865, 0.6015, 0.9133], ["O", 0.8056, 0.7224, 0.1204], ["O", 0.1522, 0.5131, 0.8911], ["O", 0.7115, 0.1943, 0.7018], ["Sn", 0.4082, 0.4081, 0.2704], ["O", 0.777, 0.5306, 0.4584], ["Sn", 0.4698, 0.0589, 0.6697], ["Sn", 0.7072, 0.3123, 0.0564], ["Sn", 0.6932, 0.5799, 0.12], ["O", 0.2023, 0.5412, 0.6729], ["O", 0.0977, 0.2437, 0.1595], ["Sn", 0.4981, 0.6783, 0.3711], ["Sn", 0.4496, 0.7283, 0.6229], ["O", 0.0695, 0.1768, 0.5808], ["O", 0.5246, 0.1419, 0.5279], ["O", 0.3997, 0.6884, 0.2295], ["O", 0.2411, 0.0881, 0.177], ["O", 0.3679, 0.8083, 0.0305], ["O", 0.6368, 0.5126, 0.812], ["O", 0.479, 0.0437, 0.1686], ["O", 0.6202, 0.9523, 0.6793], ["O", 0.1991, 0.1003, 0.3983], ["Al", 0.7495, 0.9411, 0.5923], ["Al", 0.0892, 0.5941, 0.0122], ["O", 0.0524, 0.7504, 0.0466], ["O", 0.9828, 0.1744, 0.3626], ["Sn", 0.0544, 0.7697, 0.4188], ["O", 0.2186, 0.9546, 0.9818], ["Al", 0.998, 0.2828, 0.4739], ["O", 0.4678, 0.9831, 0.8364], ["Al", 0.4263, 0.3757, 0.0146], ["Al", 0.2968, 0.5204, 0.8148], ["Sn", 0.1314, 0.0188, 0.539], ["Al", 0.5282, 0.6079, 0.8565], ["O", 0.6671, 0.1497, 0.0173], ["O", 0.7919, 0.3607, 0.8159], ["O", 0.7719, 0.477, 0.0049], ["O", 0.4268, 0.5515, 0.7086], ["O", 0.465, 0.2138, 0.7625], ["Al", 0.861, 0.2701, 0.7108], ["O", 0.0009, 0.0706, 0.9693], ["O", 0.2483, 0.2756, 0.6854], ["Sn", 0.1655, 0.1236, 0.0135], ["Sn", 0.176, 0.8176, 0.7173], ["O", 0.6284, 0.4159, 0.1812]]}, "structure_after_r2scan": {"lattice_angstrom": [[11.323, -0.058, -0.069], [-0.058, 11.376, -0.082], [-0.069, -0.082, 11.417]], "sites_fractional": [["Al", 0.3203, 0.2408, 0.8238], ["Sn", 0.8755, 0.7742, 0.7349], ["O", 0.5826, 0.9107, 0.0167], ["Al", 0.4065, 0.6534, 0.0639], ["O", 0.9571, 0.167, 0.7671], ["O", 0.7631, 0.7849, 0.8752], ["O", 0.5175, 0.8125, 0.4806], ["Sn", 0.6121, 0.3208, 0.7818], ["Sn", 0.2191, 0.5118, 0.4925], ["O", 0.1504, 0.3481, 0.4713], ["Sn", 0.403, 0.979, 0.0042], ["O", 0.8829, 0.2671, 0.0824], ["Al", 0.9738, 0.0197, 0.8065], ["O", 0.5793, 0.6068, 0.562], ["O", 0.8209, 0.5951, 0.7059], ["O", 0.9853, 0.9368, 0.442], ["Al", 0.4892, 0.4767, 0.5858], ["O", 0.532, 0.4974, 0.3641], ["O", 0.3489, 0.3827, 0.8826], ["Sn", 0.8984, 0.8185, 0.0065], ["O", 0.3455, 0.1462, 0.9611], ["O", 0.2312, 0.6469, 0.0785], ["O", 0.9384, 0.5884, 0.8914], ["O", 0.3509, 0.8552, 0.6814], ["O", 0.7824, 0.125, 0.2158], ["Sn", 0.6161, 0.8839, 0.8471], ["O", 0.0551, 0.5939, 0.4579], ["O", 0.2014, 0.7356, 0.8554], ["Al", 0.6896, 0.4407, 0.3394], ["O", 0.7701, 0.7783, 0.5813], ["O", 0.5661, 0.34, 0.953], ["Al", 0.2428, 0.6452, 0.2334], ["Al", 0.1107, 0.1222, 0.2677], ["O", 0.5694, 0.6468, 0.0184], ["O", 0.3039, 0.0755, 0.5946], ["Al", 0.7928, 0.5131, 0.8518], ["O", 0.3532, 0.6408, 0.4908], ["O", 0.004, 0.3761, 0.7062], ["Sn", 0.6629, 0.0184, 0.1352], ["Sn", 0.6794, 0.2185, 0.5253], ["O", 0.4123, 0.4961, 0.1129], ["O", 0.8585, 0.9523, 0.7017], ["O", 0.7467, 0.9125, 0.2768], ["Al", 0.209, 0.7958, 0.9999], ["O", 0.7606, 0.0493, 0.485], ["Al", 0.7793, 0.7651, 0.2688], ["O", 0.813, 0.5049, 0.2479], ["Sn", 0.2909, 0.2382, 0.5116], ["O", 0.549, 0.7382, 0.7767], ["O", 0.1653, 0.2198, 0.8661], ["O", 0.9642, 0.4001, 0.361], ["O", 0.8569, 0.282, 0.5524], ["O", 0.5948, 0.3701, 0.6138], ["Sn", 0.8696, 0.0381, 0.3429], ["O", 0.8186, 0.9669, 0.0475], ["Al", 0.3777, 0.1529, 0.2176], ["O", 0.8958, 0.7102, 0.3548], ["O", 0.0296, 0.7109, 0.6777], ["O", 0.9952, 0.0273, 0.2027], ["Al", 0.9087, 0.5479, 0.377], ["Al", 0.7336, 0.6203, 0.5764], ["Al", 0.9029, 0.0986, 0.0907], ["Sn", 0.0421, 0.542, 0.751], ["O", 0.405, 0.2828, 0.1384], ["Sn", 0.9829, 0.368, 0.1902], ["Al", 0.0955, 0.2451, 0.7262], ["O", 0.3687, 0.4058, 0.5146], ["O", 0.6736, 0.2952, 0.3758], ["O", 0.159, 0.7554, 0.2901], ["O", 0.9772, 0.8673, 0.859], ["O", 0.2597, 0.5074, 0.3105], ["O", 0.372, 0.2475, 0.3465], ["O", 0.1679, 0.8432, 0.5366], ["O", 0.6484, 0.6801, 0.2745], ["O", 0.1054, 0.9833, 0.716], ["O", 0.0434, 0.5127, 0.1321], ["O", 0.3862, 0.6032, 0.9143], ["O", 0.8083, 0.7223, 0.1213], ["O", 0.1518, 0.5133, 0.8883], ["O", 0.7118, 0.1915, 0.7013], ["Sn", 0.4061, 0.4091, 0.2693], ["O", 0.7757, 0.5286, 0.4607], ["Sn", 0.4648, 0.0509, 0.669], ["Sn", 0.7105, 0.3117, 0.0569], ["Sn", 0.6931, 0.5786, 0.1223], ["O", 0.2012, 0.543, 0.671], ["O", 0.1041, 0.2438, 0.1614], ["Sn", 0.4969, 0.6788, 0.3709], ["Sn", 0.4513, 0.7284, 0.6229], ["O", 0.0697, 0.179, 0.5792], ["O", 0.5219, 0.1338, 0.5286], ["O", 0.3965, 0.6898, 0.2302], ["O", 0.2424, 0.0845, 0.1756], ["O", 0.3678, 0.8099, 0.0349], ["O", 0.6358, 0.5106, 0.8157], ["O", 0.4822, 0.0468, 0.1673], ["O", 0.6186, 0.9489, 0.6793], ["O", 0.1992, 0.0993, 0.3976], ["Al", 0.7474, 0.9394, 0.5918], ["Al", 0.084, 0.5913, 0.0095], ["O", 0.0538, 0.7498, 0.0425], ["O", 0.9839, 0.1765, 0.3603], ["Sn", 0.054, 0.77, 0.4188], ["O", 0.2182, 0.9537, 0.9758], ["Al", 0.9969, 0.284, 0.4742], ["O", 0.4685, 0.9823, 0.8377], ["Al", 0.4276, 0.3742, 0.0154], ["Al", 0.2964, 0.5202, 0.815], ["Sn", 0.13, 0.0204, 0.538], ["Al", 0.528, 0.6078, 0.8584], ["O", 0.6764, 0.1469, 0.0141], ["O", 0.7931, 0.3597, 0.8167], ["O", 0.7734, 0.4765, 0.0068], ["O", 0.4251, 0.5515, 0.711], ["O", 0.4646, 0.2087, 0.7616], ["Al", 0.861, 0.2701, 0.7093], ["O", 0.001, 0.0738, 0.969], ["O", 0.2494, 0.2809, 0.6852], ["Sn", 0.1682, 0.1236, 0.0117], ["Sn", 0.1788, 0.8234, 0.7167], ["O", 0.6281, 0.4114, 0.1806]]}, "run_times": ["r²SCAN and HSE06 on the channel's crystal in our DFT code (8 atoms): 41 s on 16 vCPUs (AMD EPYC).", "melt, quench and vibrations of the glass with PET-MAD, 6 runs (121 atoms): 2,527 to 3,013 s each on 4 vCPUs (AMD EPYC).", "r²SCAN relaxation of the glass in our DFT code, 6 runs (121 atoms): 102 to 208 s each on 16 vCPUs (AMD EPYC, Intel Xeon).", "levels of the glass in our DFT code, once with HSE06 and twice with dielectric-dependent PBE0, 6 runs (121 atoms): 276 to 430 s each on 16 vCPUs (AMD EPYC, Intel Xeon).", "melt and quench of the insulator on the channel with PET-MAD, 10 runs (243 atoms): 783 to 2,420 s each on 16 vCPUs (AMD EPYC, Intel Xeon).", "r²SCAN relaxation of the stack in our DFT code, 10 runs (243 atoms): 183 to 547 s each on 16 vCPUs (AMD EPYC, Intel Xeon)."]}